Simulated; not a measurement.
{"formula": "RuZn4", "space_group": "I4/m", "property": "Mössbauer parameters", "of": {"nucleus": "99Ru"}, "method": {"name": "r²SCAN", "program": "dft", "known_error": "In our tests its isomer shifts missed 11 measured ones by 0.06 mm/s on average, of a range of 1.9."}, "notes": ["The parameters are for atoms at rest. Velocities are for the γ ray of 89.4 keV. The coupling is eQVzz, for the excited level's tabulated quadrupole moment Q of +231 mb (Stone, IAEA, INDC(NDS)-0833, 2021).", "The hyperfine field rests on the calculated magnetic order, leaves out its orbital and dipolar parts, which can be as large, and isn't given as a value. In our tests on two oxides, with parallel spins, it was 0.9 and 2.9 times the measured one.", "The isomer shift is against Ru metal, from the density at the nucleus by a straight line that is fitted to the measured shifts of 11 sites. Four of those are complex ions, which we calculated in salts of our own choice. We haven't compared this nucleus's calculated couplings with measured ones.", "The gradients are those of the magnetic state, whose order, uneven filling of the orbitals or slight distortion can give a site a gradient or an asymmetry that the structure's symmetry forbids."], "caution": "The crystal's structure or ground state is in some doubt; see the notes after the results.", "structure": {"cell": {"a": 6.282, "c": 3.452}, "sites": [["Ru", "2a", 0, 0, 0], ["Zn", "8h", 0.2028, 0.3959, 0]], "relaxed_in": "r²SCAN", "starting_structure": "a calculated one from the Alexandria database"}, "values": {"sites": {"Ru": {"isomer_shift_mm_per_s": -0.54, "quadrupole_coupling_mm_per_s": 0.55, "Vzz_1e21_V_per_m2": 7.08, "asymmetry": 0, "Vzz_axis": "along c", "contact_hyperfine_field_T": null}}}, "ground_state": {"method": "r²SCAN", "program": "dft", "energy_above_hull_meV_per_atom": 81, "magnetic_order": "ferromagnetic", "kind_of_order_is_decided_in_this_method": false}, "notes_on_the_results": {"notes": ["At Ru the calculation gives a contact hyperfine field of −5.1 T, counted as positive along the crystal's net spin moment.", "By Löwdin's projections, Ru's d orbitals hold 8.04 electrons, and dxy + dx²−y² − (dxz + dyz)/2 − dz² is +0.17, with z along the axis of Vzz. These counts move charge from anions to cations, so they compare only between sites with like neighbours, and to about 0.03 electron. A positive imbalance makes Vzz more positive, but uneven p orbitals, which aren't counted, often outweigh it.", "The remaining notes are on the crystal's structure and ground state.", "The magnetic order is undecided, since the lowest states are too close to rank with confidence. DFT often gives a metal weak moments that the real one lacks, so this one's may not be real."]}, "run_times": {"this_property": ["r²SCAN single point with electric field gradients, 2 runs (5 atoms, spin-polarised): 29 s (2,916 k-points) and 71 s (6,000 k-points) on 16 vCPUs.", "r²SCAN single point (5 atoms, 1,296 k-points, spin-polarised): 74 s on 4 vCPUs (Intel Xeon).", "Together these used 32 vCPU-minutes."]}}